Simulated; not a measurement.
{"formula": "B4O5F2", "space_group": "C2/m", "property": "band gap under pressure", "method": {"name": "r²SCAN+rVV10, from cells of slightly less and more volume with the shape and atoms relaxed, at 0 K", "program": "dft", "known_error": "In our tests of r²SCAN on nine mostly stiff crystals without moments, the gap's dE/d ln V was on average 1.0 eV from the measured one and its dE/dP 7 meV per GPa, though a soft crystal's error per GPa can be many times that."}, "notes": ["Its molecules, chains or layers are only weakly bound to one another, so the modulus, and any slope per GPa, is rough.", "The remaining notes are on the crystal's structure and ground state.", "The gap in r²SCAN+rVV10 is typically 20 to 30% too narrow, by our tests."], "caution": "Some of these results are doubtful; see the notes after them.", "structure": {"cell": {"a": 10.336, "b": 4.72, "c": 6.924, "beta": 133.95}, "sites": [["B", "4i", 0.0323, 0, 0.8412], ["B", "4i", 0.4807, 0, 0.7446], ["O", "2a", 0, 0, 0], ["O", "8j", 0.0526, 0.2495, 0.7635], ["F", "4i", 0.3299, 0, 0.6958]], "relaxed_in": "r²SCAN+rVV10", "starting_structure": "a calculated one from the Alexandria database"}, "values": {"gap_slope_with_pressure_meV_per_GPa": -125, "gap_slope_with_log_volume_eV": 2.08, "least_direct_gap_slope_with_log_volume_eV": 1.55, "hydrostatic_bulk_modulus_GPa": 16.6}, "ground_state": {"method": "r²SCAN+rVV10", "program": "dft", "energy_above_hull_meV_per_atom": 74, "band_gap_eV": 6.02, "magnetic_order": "none"}, "notes_on_the_results": {"notes": ["With 2% less and more volume (steps of 0.02 in ln V), and the shape and atoms relaxed, the pressure changes by +0.37 and −0.29 GPa, which is a bulk modulus of 16.6 GPa. Each 1% of volume changes a by 0.97%, b by 0.04% and c by 0.41%, and the angles too.", "The r²SCAN+rVV10 gap changes by −43 meV when squeezed and by +41 meV when stretched, so dE/d ln V is 2.08 eV and dE/dP is −125.1 meV per GPa.", "The least direct gap changes by −31 meV when squeezed and by +31 meV when stretched, so its dE/d ln V is 1.55 eV and its dE/dP is −93.3 meV per GPa.", "In this method a strain lowers the structure's energy, so it is mechanically unstable, and these results are for it with its symmetry kept."]}, "run_times": {"this_property": ["r²SCAN+rVV10 relaxation in a fixed cell, 9 runs (11 atoms, 320 k-points): from 8 s (1 step) to 13 s (4 steps) on 16 vCPUs (AMD EPYC), summing to 98 s.", "r²SCAN+rVV10 single point with band energies, 3 runs (11 atoms, 75 k-points, bands at 68 k-points): 8 to 9 s each on 4 vCPUs (AMD EPYC), summing to 26 s.", "Together these used 28 vCPU-minutes."]}}